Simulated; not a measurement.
{"formula": "TiV3O8", "space_group": "Cc", "property": "electric field gradients and quadrupole couplings", "method": {"name": "r²SCAN+U (U = 1.4 eV on Ti and 1 eV on V)", "program": "dft", "known_error": "In our tests on 74 crystals, none a known magnet or with a U, 83 quadrupole couplings lay typically 10% from the measured ones, but small ones can be far off, and in four salts with nearly degenerate d orbitals Fe's Mössbauer splittings were mostly 1.6 to 3 times too large."}, "notes": ["The gradients are for atoms at rest. Vzz is the tensor's principal value of largest size. A coupling is the size of eQVzz/h, for the isotope's tabulated quadrupole moment Q (Stone, IAEA, INDC(NDS)-0833, 2021). A site's number counts its element's sites in the structure's order.", "The gradients are those of the magnetic state, whose order, uneven filling of the orbitals or slight distortion can give a site a gradient or an asymmetry that the structure's symmetry forbids. Where it makes a site's atoms differ, the largest is given. An NQR line leaves out the hyperfine field of that order, which would split it.", "The remaining notes are on the crystal's structure and ground state.", "r²SCAN+U can choose the wrong magnetic order, or give one to a crystal that really has none.", "A U can give moments to a compound with one d electron that really has none, as it does the metal SrVO₃, and VO₂, whose ions really pair."], "caution": "Some of these results are doubtful; see the notes after them.", "structure": {"cell": {"a": 14.854, "b": 3.713, "c": 12.198, "beta": 124.21}, "sites": [["Ti", "4a", 0, 0.2423, 0], ["V", "4a", 0.0187, 0.3023, 0.3102], ["V", "4a", 0.2085, 0.2002, 0.2955], ["V", "4a", 0.2268, 0.2585, 0.6087], ["O", "4a", 0.0098, 0.2451, 0.8318], ["O", "4a", 0.0329, 0.2577, 0.486], ["O", "4a", 0.0462, 0.2439, 0.1798], ["O", "4a", 0.1757, 0.2505, 0.4225], ["O", "4a", 0.1894, 0.2417, 0.1141], ["O", "4a", 0.2104, 0.2595, 0.7624], ["O", "4a", 0.3602, 0.2538, 0.6851], ["O", "4a", 0.36, 0.2524, 0.4169]], "relaxed_in": "r²SCAN+U (U = 1.4 eV on Ti and 1 eV on V)", "starting_structure": "a calculated one from the Alexandria database"}, "values": {"sites": {"Ti": {"Vzz_1e21_V_per_m2": 2.47, "asymmetry": 0.71, "isotope": "49Ti", "quadrupole_coupling_size_MHz": 14.8, "highest_NQR_line_MHz": 3.0}, "V1": {"Vzz_1e21_V_per_m2": 6.36, "asymmetry": 0.27, "Vzz_axis": "at 12° to its shortest bond (to O)", "isotope": "51V", "quadrupole_coupling_size_MHz": 7.99, "highest_NQR_line_MHz": 1.7}, "V2": {"Vzz_1e21_V_per_m2": 7.29, "asymmetry": 0.47, "Vzz_axis": "towards a neighbouring O", "isotope": "51V", "quadrupole_coupling_size_MHz": 9.17, "highest_NQR_line_MHz": 1.92}, "V3": {"Vzz_1e21_V_per_m2": 7.34, "asymmetry": 0.28, "Vzz_axis": "towards a neighbouring O", "isotope": "51V", "quadrupole_coupling_size_MHz": 9.23, "highest_NQR_line_MHz": 1.96}, "O1": {"Vzz_1e21_V_per_m2": 2.48, "asymmetry": 0.8, "isotope": "17O", "quadrupole_coupling_size_MHz": 1.53, "highest_NQR_line_MHz": 0.419}, "O2": {"Vzz_1e21_V_per_m2": -2.68, "asymmetry": 0.26, "isotope": "17O", "quadrupole_coupling_size_MHz": 1.66, "highest_NQR_line_MHz": 0.49}, "O3": {"Vzz_1e21_V_per_m2": 2.2, "asymmetry": 0.39, "isotope": "17O", "quadrupole_coupling_size_MHz": 1.36, "highest_NQR_line_MHz": 0.398}, "O4": {"Vzz_1e21_V_per_m2": 2.23, "asymmetry": 0.86, "isotope": "17O", "quadrupole_coupling_size_MHz": 1.38, "highest_NQR_line_MHz": 0.373}, "O5": {"Vzz_1e21_V_per_m2": 3.45, "asymmetry": 0.4, "isotope": "17O", "quadrupole_coupling_size_MHz": 2.14, "highest_NQR_line_MHz": 0.622}, "O6": {"Vzz_1e21_V_per_m2": -3.01, "asymmetry": 0.75, "isotope": "17O", "quadrupole_coupling_size_MHz": 1.86, "highest_NQR_line_MHz": 0.514}, "O7": {"Vzz_1e21_V_per_m2": -1.6, "asymmetry": 0.88, "isotope": "17O", "quadrupole_coupling_size_MHz": 0.991, "highest_NQR_line_MHz": 0.267}, "O8": {"Vzz_1e21_V_per_m2": 2.05, "asymmetry": 0.38, "isotope": "17O", "quadrupole_coupling_size_MHz": 1.27, "highest_NQR_line_MHz": 0.371}}}, "ground_state": {"method": "r²SCAN+U", "program": "dft", "energy_above_hull_meV_per_atom": 22, "magnetic_order": "ferromagnetic", "kind_of_order_is_decided_in_this_method": false}, "notes_on_the_results": {"notes": ["By Löwdin's projections, V1's d orbitals hold 3.16 electrons, and dxy + dx²−y² − (dxz + dyz)/2 − dz² is +0.47, with z along the axis of Vzz; V2's d orbitals hold 3.16 electrons, and dxy + dx²−y² − (dxz + dyz)/2 − dz² is +0.52, with z along the axis of Vzz; V3's d orbitals hold 3.21 electrons, and dxy + dx²−y² − (dxz + dyz)/2 − dz² is +0.42, with z along the axis of Vzz. These counts move charge from anions to cations, so they compare only between sites with like neighbours, and to about 0.03 electron. A positive imbalance makes Vzz more positive, but uneven p orbitals, which aren't counted, often outweigh it.", "Where the asymmetry is near 1, Vzz's sign and axis say little.", "The remaining notes are on the crystal's structure and ground state.", "The magnetic order is undecided, since the lowest states are too close to rank with confidence.", "The gap depends on the order: in r²SCAN+U and on the same k-points, another state, with opposed spins and no net moment, has a gap that is 0.25 eV wider.", "The electrons with a U may settle in several states, and this is the lowest that a search found in this cell."]}, "run_times": {"this_property": ["r²SCAN+U single point with electric field gradients (24 atoms, 192 k-points, spin-polarised): 82 s on 16 vCPUs (AMD EPYC).", "r²SCAN+U single point (24 atoms, 192 k-points, spin-polarised): 99 s on 16 vCPUs (AMD EPYC).", "Together these used 48 vCPU-minutes."]}}